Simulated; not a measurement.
{"formula": "CaFeO3", "space_group": "P2_1/c", "property": "effective masses", "method": {"name": "HSE06 without spin–orbit coupling or phonons, as the bare bands' conductivity masses, averaged over each edge's carriers at 300 K", "program": "dft"}, "notes": ["Those differ slightly, which adds to the error of any difference between the runs, and can by itself fail a check.", "HSE06 can hold up moments and open a false gap in a compound that is really a metal, as many with one d electron or a mixed valence are.", "Coordinates of k are in the reciprocal axes of the conventional cell.", "The remaining notes are on the crystal's structure and ground state.", "The measured crystal that matches it was made under high pressure, and may be only metastable at normal pressure.", "r²SCAN+U can choose the wrong magnetic order, or give one to a crystal that really has none."], "caution": "Some of these results are doubtful; see the notes after them.", "values": {"electron_mass_mₑ": 0.51, "electron_mass_in_the_lightest_direction_mₑ": 0.44, "electron_mass_in_the_heaviest_direction_mₑ": 0.59, "electron_density_of_states_mass_mₑ": 1.1, "effective_density_of_conduction_states_at_300_K_per_cm3": 2.8e+19, "hole_mass_mₑ": null}, "structure": {"cell": {"a": 5.311, "b": 5.363, "c": 9.204, "beta": 125.19}, "sites": [["Ca", "4e", 0.2421, 0.0401, 0.75], ["Fe", "2a", 0, 0, 0], ["Fe", "2d", 0.5, 0, 0.5], ["O", "4e", 0.1724, 0.2157, 0.4632], ["O", "4e", 0.2478, 0.7102, 0.4634], ["O", "4e", 0.3171, 0.0139, 0.247]], "relaxed_in": "r²SCAN+U (U = 2.5 eV on Fe)", "starting_structure": "a calculated one from the Materials Project"}, "ground_state": {"method": "r²SCAN+U", "program": "dft", "energy_above_hull_meV_per_atom": 0, "magnetic_order": "ferromagnetic"}, "notes_on_the_results": {"notes": ["Electrons at 300 K, from the DFT code's levels in HSE06, without spin–orbit coupling, which isn't set up here for magnets. The sums are on a k-mesh of 11,088 points, which is filled where there are carriers. HSE06's levels were found at 1,078 distinct points, and give a gap of 0.15 eV. Of the electrons, 83% lie in four valleys near k = (0.36, 0.37, −0.35) and 17% in two valleys near k = (0.01, 0, 0.27), 0.02 eV further from the gap.", "Over all their valleys, the conductivity mass is 0.44 mₑ along b, 0.52 at 6° from a and 0.59 at 6° from the normal to the ab plane, with a harmonic mean of 0.51. The density-of-states mass is 1.08 mₑ, and so the complexity factor is 3.1, which is that mass over the conductivity mass's harmonic mean in all three directions, both unrounded, to the power 3/2. Among the calculated states within 0.1 eV of the edge and the valleys within 0.2 eV, the next band of its spin lies at least 0.09 eV higher at the same wavevector.", "HSE06 can misplace one valley against another by 0.1 eV. The assured values, the least that are left with any one moved that far, though none beyond 0.2 eV is moved towards the edge, are 0.61 mₑ for the density-of-states mass and 1.4 for the complexity factor. With such a move either way, of the farther valleys too, or with none, the conductivity mass is estimated at 0.30 to 0.44 mₑ in whichever direction is then lightest, and 0.59 to 0.80 in the heaviest.", "The electrons' edge is of the majority spin. The density-of-states mass is that of one band with both spins which would hold as many carriers. The masses are averaged over any magnetic domains, with the moments held in their order, which a real crystal may have lost at 300 K.", "Holes at 300 K, from the DFT code's levels in HSE06, without spin–orbit coupling, which isn't set up here for magnets. The sums are on a k-mesh of 15,232 points, which is filled where there are carriers. HSE06's levels were found at 2,205 distinct points, and give a gap of 0.17 eV. Of the holes, 88% lie in one valley at the zone-boundary point k = (0.5, 0, 0) and 12% in one valley at the zone-boundary point k = (0, 0.5, 0.5), 0.06 eV further from the gap. The valley that holds the edge is spread out in k, with states within 26 meV of the edge up to 0.23 Å⁻¹ from it.", "Over all their valleys, the conductivity mass is 0.23 mₑ at 4° from a, 0.41 along b and 0.53 at 4° from the normal to the ab plane, with a harmonic mean of 0.34. The density-of-states mass is 0.72 mₑ, and so the complexity factor is 3.0, which is that mass over the conductivity mass's harmonic mean in all three directions, both unrounded, to the power 3/2. Somewhere among the calculated states within 0.1 eV of the edge and the valleys within 0.2 eV, the band meets the next of its spin.", "HSE06 can misplace one valley against another by 0.1 eV. The assured values, the least that are left with any one moved that far, though none beyond 0.2 eV is moved towards the edge, are 0.66 mₑ for the density-of-states mass and 2.7 for the complexity factor. With such a move either way, of the farther valleys too, or with none, the conductivity mass is estimated at 0.21 to 0.24 mₑ in whichever direction is then lightest, and 0.53 to 0.66 in the heaviest.", "The holes' edge is of the majority spin. The density-of-states mass is that of one band with both spins which would hold as many carriers. The masses are averaged over any magnetic domains, with the moments held in their order, which a real crystal may have lost at 300 K.", "The holes' figures aren't settled, and so give no value, since between the two densest k-meshes that were run, the masses differ by up to 24%, and the complexity factors by up to 15%.", "The remaining notes are on the crystal's structure and ground state.", "The crystal's structure is within 0.1 Å of space group Pnma.", "The crystal comes out as a metal with its U, which suits insulators: a U favours moments, and an order of charges or orbitals that would open a gap can be missed."], "on_the_method": {"known_error": "We have no test on magnets or on so narrow a gap, and in our tests on 15 crystals without moments and with gaps over 1 eV, HSE06's electron masses were typically 10% from the measured ones, while holes' are less sure."}}, "run_times": {"this_property": ["HSE06 single point with band energies, 427 runs (20 atoms, 64 k-points, spin-polarised): from 65 s (bands at 7 k-points) to 6.0 min (bands at 8 k-points) on 16 vCPUs, summing to 11 h.", "PBEsol+U single point, 6 runs (20 atoms, 12 k-points, spin-polarised): 7 to 10 s each on 4 vCPUs (AMD EPYC), summing to 49 s.", "PBEsol+U search for the lowest filling of the orbitals (20 atoms, 12 k-points, spin-polarised, light settings): 62 s on 4 vCPUs (AMD EPYC).", "HSE06 single point with band energies (20 atoms, 64 k-points, bands at 6 k-points, spin-polarised): 6.5 min on 16 vCPUs (AMD EPYC).", "Together these used 181 vCPU-hours."]}}